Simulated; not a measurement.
{"formula": "CsCuSb2Cl8", "space_group": "P-1", "property": "Bader charges", "method": {"name": "r²SCAN+rVV10, with Bader's analysis of the density", "program": "our DFT code", "known_error": "In our tests on over 100 crystals, our DFT code's and VASP's mean charges of an element differed by 0.01 e in the median, and by about 0.3 e at most, in perchlorates, where our DFT code's match a calculation with all the electrons."}, "notes": ["Sites are numbered by element in the order of the structure's list, and are given only where an element's atoms differ by 0.05 e or more.", "A Bader charge is not an oxidation state: in a salt it's usually smaller, and in an alloy it also counts how the atoms share the space.", "Our own script averages the atoms' charges, and gives any maximum of the density on a bond between two like atoms of a non-metal or metalloid to those atoms.", "The values leave out spin–orbit coupling.", "The remaining notes are on the crystal's structure and ground state.", "r²SCAN binds monovalent Cu in halides too weakly against divalent Cu and the metal, by 0.3 to 0.5 eV for each Cu atom in our tests against measurement. So it makes the real CuCl, CuBr and CuI unstable, and halides with less Cu too stable.", "r²SCAN+rVV10 puts Cu's and Ag's filled d levels too high, so such a compound's gap is typically 1 to 2 eV too narrow, and can close."], "caution": "The crystal's structure or ground state is in some doubt; see the notes after the results.", "structure": {"cell": {"a": 5.636, "b": 8.152, "c": 8.542, "alpha": 74.72, "beta": 85.91, "gamma": 70.07}, "sites": [["Cs", "1a", 0, 0, 0], ["Cu", "1f", 0.5, 0, 0.5], ["Sb", "2i", 0.2905, 0.4524, 0.6891], ["Cl", "2i", 0.1208, 0.772, 0.6771], ["Cl", "2i", 0.1282, 0.5753, 0.3052], ["Cl", "2i", 0.3355, 0.3541, 0.9755], ["Cl", "2i", 0.4806, 0.0693, 0.723]], "relaxed_in": "r²SCAN+rVV10", "starting_structure": "a calculated one from the Alexandria database"}, "values": {"mean_charges_e": {"Cs": 0.89, "Cu": 0.61, "Sb": 1.65, "Cl": -0.6}, "charges_of_unlike_sites_e": {"Cl1": -0.6, "Cl2": -0.61, "Cl3": -0.55, "Cl4": -0.64}, "mean_basin_volumes_Å3": {"Cs": 37.8, "Cu": 20.3, "Sb": 21.0, "Cl": 31.8}}, "ground_state": {"method": "r²SCAN+rVV10", "program": "our DFT code", "energy_above_hull_meV_per_atom": 43, "magnetic_order": "none"}, "notes_on_the_results": {"notes": ["The remaining notes are on the crystal's structure and ground state.", "The crystal's relaxation moved far from the starting structure."]}, "run_times": {"this_property": ["Our DFT code, r²SCAN+rVV10 single point with Bader charges (12 atoms, 112 k-points): 29 s on 16 vCPUs (Intel Xeon)."]}}